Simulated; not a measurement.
{"material": "WSi₂ on AlP(001)", "family": "semiconductors under one contact", "design": {"semiconductor": "AlP", "face": "(001)", "contact": "WSi2"}, "name": "WSi₂ on AlP(001)", "semiconductor": "AlP", "semiconductor_face": "(001)", "contact": "WSi2", "contact_structure": "MoSi₂ type", "contact_space_group": "I4/mmm", "spin": "none, so any magnetic order is left out", "terminating_element": null, "segregated_element": null, "method": "Periodic cells of alternating semiconductor and contact, each with two interfaces and its own orientation of the contact, which takes the strain. The learned potential PET-MAD chose each cell's endings and arrangement. Our DFT code then relaxed all but the semiconductor's middle in r²SCAN (PAW, 480 eV). A barrier joins r²SCAN's Fermi level to the bulk's HSE06 band edges through the electrostatic potential in that middle, with spin–orbit coupling in the valence edge. It and the interface energy are means of the cell's two interfaces. The interface energy is against the bulk semiconductor and the strained contact, whose strain energy is the learned potential's, at the chemical potentials given, which are in the middle of any range that is left free, and against the pure element for any added atoms. That with no reservoir has each cell at the potentials that favour it least, of those that the two crystals allow. A relaxation has settled once its forces are under 0.12 eV/Å and the next step promises under 0.03 eV, or once they are under 0.35 eV/Å and two steps have gained under 0.03 eV.", "check_against_measurements": {"summary": "The calculated electron barriers were compared with 84 published values, for cleanly laid metals and a few silicides on 16 semiconductors, and their difference between two semiconductors under one contact was 0.42 eV off (root mean square), or 0.38 eV without two partly finished cases. Diamond, SiC, GaN and ZnO were then set aside, as their barriers had been 0.6 to 1.2 eV off in separate checks of changing the contact, and on the other eleven it was 0.30 eV off, against 0.58 eV for predicting none, with barriers that were 0.16 eV too low on average, and nearly 0.4 eV on ZnS, ZnTe and CdTe. The difference between two contacts on one III–V crystal was worse than predicting none, and so was that between two nitrides or other such compounds on Si or Ge. On Ge, counting a later comparison, six of the seven contacts that were calculated under 0.35 eV measure 0.49 to 0.60. The ordered alloys, InAs, GaSb, AlSb, AlP, BP, BAs, BeTe, CdSe, the polar faces of CdS, compound contacts on any of these but Si and Ge, hole barriers, interface energies and the effect of changing the face are unchecked.", "properties": {"electron barrier": {"bar": "missed, with an error in a change of 0.42 eV, against a bar of 0.40 and 1.50 for predicting no change, once two partly finished cases are counted", "least_change_taken_as_resolved": "0.45 eV"}}, "failed": {"a barrier's change between two contacts on one III–V crystal": "an error in a change of 0.22 eV, against a bar of 0.40 and 0.17 for predicting no change", "a barrier's change between two nitrides or other such compounds on Si or Ge": "an error in a change of 0.36 eV, against a bar of 0.40 and 0.26 for predicting no change"}}, "notes": ["every interface is clean and at 0 K; the search lets the outer 3 to 4 Å of each crystal mix, which for a reactive metal can take up most or all of the contact, as that may be only 11 Å thick", "the search is short and can miss the lowest arrangement, and the barriers have no image lowering or band bending", "the k-mesh is shifted to leave out the zone's centre, so states at a band's very edge aren't sampled; a negative barrier means that the Fermi level lies in the band, and its size is rough", "VASP supplied the band edges' small steps from the k-mesh to the true extrema, and the spin–orbit shift"], "electron_barrier_eV": 0.75, "hole_barrier_eV": 1.51, "hse06_band_gap_eV": 2.26, "interface_energy_J_per_m2": 2.04, "interface_energy_with_no_reservoir_J_per_m2": 2.24, "values_are": "means over the cells", "cells_without_a_result": 0, "barrier_standard_error_eV": 0.1, "barrier_standard_error_is": "from the 0.14 eV by which such a contact's cells usually scatter", "chemical_potentials_against_the_elements_eV": {"Al": -0.75, "P": -0.75, "W": -0.47, "Si": -0.23}, "cells": [{"contact_face": "(110)", "contact_strains_percent": [2.2, -0.9], "area_angstrom2": 89.8, "formula": "Al48P48Si60W30", "electron_barrier_eV": 0.65, "hole_barrier_eV": 1.6, "interface_energy_J_per_m2": 1.99, "rough_electron_barriers_at_the_semiconductors_upper_and_lower_faces_from_the_field_in_its_middle_eV": [0.8, 0.51], "k_mesh": [4, 2, 1], "largest_force_eV_per_angstrom": 0.088, "relaxation_settled": true, "thickest_mixed_layer_angstrom": 0.0, "contact_atoms": 90, "contact_atoms_over_3.6_angstrom_from_the_semiconductors": 60, "structure_from_the_learned_potential": {"lattice_angstrom": [[-7.738, 0.0, 0.0], [-3.869, -11.608, 0.0], [3.706, 0.582, 36.26]], "species": ["Si", "Si", "Si", "Si", "Si", "Si", "W", "Si", "Si", "Si", "W", "Si", "W", "W", "W", "W", "Si", "Si", "Si", "Si", "W", "W", "W", "W", "Si", "Si", "Si", "Si", "Si", "Si", "P", "P", "P", "P", "P", "P", "Al", "Al", "Al", "Al", "Al", "Al", "P", "P", "P", "P", "P", "P", "Al", "Al", "Al", "Al", "Al", "Al", "P", "P", "P", "P", "P", "P", "Al", "Al", "Al", "Al", "Al", "Al", "P", "P", "P", "P", "P", "P", "Al", "Al", "Al", "Al", "Al", "Al", "P", "P", "P", "P", "P", "P", "Al", "Al", "Al", "Al", "Al", "Al", "P", "P", "P", "P", "P", "P", "Al", "Al", "Al", "Al", "Al", "Al", "P", "P", "P", "P", "P", "P", "Al", "Al", "Al", "Al", "Al", "Al", "P", "P", "P", "P", "P", "P", "Al", "Al", "Al", "Al", "Al", "Al", "Si", "Si", "Si", "Si", "Si", "Si", "W", "Si", "Si", "Si", "Si", "W", "W", "W", "W", "W", "W", "W", "W", "W", "Si", "Si", "Si", "Si", "Si", "Si", "Si", "Si", "Si", "Si", "Si", "Si", "Si", "Si", "Si", "Si", "Si", "Si", "Si", "Si", "W", "W", "W", "W", "W", "Si", "Si", "Si", "Si", "Si", "Si", "Si", "Si", "Si", "Si", "W", "W", "W", "W", "W"], "cartesian_positions_angstrom": [[-2.419, -1.7, -14.675], [-4.974, -1.692, -14.668], [-2.41, -6.336, -14.598], [-4.98, -6.34, -14.6], [-8.83, -4.026, -14.609], [-6.304, -4.023, -14.619], [-3.699, -4.022, -14.672], [-8.841, -8.678, -14.586], [-6.261, -8.678, -14.577], [-4.954, -10.987, -14.554], [-7.569, -1.706, -14.661], [-10.142, -10.986, -14.531], [-7.57, -6.329, -14.595], [-7.565, -10.988, -14.605], [-3.699, -8.676, -14.557], [-3.701, -1.773, -12.467], [-2.381, -4.015, -12.457], [-5.023, -4.01, -12.455], [-6.21, -1.703, -12.483], [-1.196, -1.703, -12.479], [-7.553, -8.674, -12.435], [-3.7, -6.226, -12.402], [-7.563, -3.927, -12.356], [-3.676, -11.122, -12.321], [-6.281, -6.38, -12.336], [-6.281, -11.048, -12.358], [-8.865, -6.413, -12.256], [-10.13, -8.644, -12.363], [-4.967, -8.563, -12.126], [-8.793, -11.078, -12.048], [-7.637, -1.893, -10.513], [-7.708, -5.482, -10.386], [-3.996, -9.72, -10.313], [-7.855, -9.713, -10.25], [-3.795, -2.688, -10.177], [-3.816, -5.169, -10.139], [-5.903, -9.781, -8.914], [-1.862, -2.044, -8.927], [-9.779, -9.599, -8.926], [-5.743, -2.014, -8.926], [-9.61, -5.67, -8.875], [-5.793, -5.728, -8.905], [-5.82, -7.749, -7.622], [-5.818, -0.004, -7.612], [-9.688, -7.669, -7.569], [-1.942, -0.086, -7.557], [-5.841, -3.862, -7.457], [-1.842, -3.845, -7.417], [-7.738, -7.73, -6.184], [-7.704, -3.866, -6.065], [-3.893, -7.726, -6.182], [-3.853, -3.863, -6.14], [-3.89, -0.013, -6.178], [0.004, -0.018, -6.177], [-7.738, -5.804, -4.788], [-7.738, -1.935, -4.788], [-3.869, -5.804, -4.788], [-3.869, -1.935, -4.788], [-7.738, -9.673, -4.788], [-3.869, -9.673, -4.788], [-5.804, -9.673, -3.42], [-5.804, -5.804, -3.42], [-9.673, -9.673, -3.42], [-1.935, -5.804, -3.42], [-1.935, -1.935, -3.42], [-5.804, -1.935, -3.42], [-5.804, -7.738, -2.052], [-5.804, -3.869, -2.052], [-9.673, -7.738, -2.052], [-1.935, -3.869, -2.052], [-1.935, 0.0, -2.052], [-5.804, 0.0, -2.052], [-3.869, -11.608, -0.684], [-3.869, -7.738, -0.684], [-7.738, -11.608, -0.684], [-7.738, -7.738, -0.684], [-7.738, -3.869, -0.684], [-3.869, -3.869, -0.684], [-3.869, -9.673, 0.684], [-3.869, -5.804, 0.684], [-7.738, -9.673, 0.684], [-7.738, -5.804, 0.684], [-7.738, -1.935, 0.684], [-3.869, -1.935, 0.684], [-5.804, -1.935, 2.052], [-9.673, -9.673, 2.052], [-1.935, -1.935, 2.052], [-5.804, -9.673, 2.052], [-5.804, -5.804, 2.052], [-1.935, -5.804, 2.052], [-9.673, -11.608, 3.42], [-9.673, -7.738, 3.42], [-5.804, -11.608, 3.42], [-5.804, -7.738, 3.42], [-5.804, -3.869, 3.42], [-1.935, -3.869, 3.42], [-3.869, -3.869, 4.788], [-7.738, -11.608, 4.788], [-7.738, -3.869, 4.788], [-3.869, -11.608, 4.788], [-3.869, -7.738, 4.788], [-7.738, -7.738, 4.788], [-3.87, -1.932, 6.162], [-7.738, -9.664, 6.176], [-7.739, -1.944, 6.174], [-3.869, -9.674, 6.161], [-3.869, -5.805, 6.151], [-7.739, -5.805, 6.158], [-9.673, -5.806, 7.515], [-5.804, -5.806, 7.515], [-5.798, -1.943, 7.535], [-1.941, -1.942, 7.535], [-9.681, -9.664, 7.537], [-5.795, -9.663, 7.537], [-5.801, -11.606, 8.909], [-9.678, -11.608, 8.908], [-5.769, -3.888, 8.917], [-1.973, -3.886, 8.917], [-9.712, -7.723, 8.925], [-5.767, -7.721, 8.925], [-7.74, -7.82, 10.242], [-7.739, -3.762, 10.234], [-3.871, -0.295, 10.276], [-3.869, -11.29, 10.291], [-3.871, -4.303, 10.358], [-3.87, -7.337, 10.384], [-8.989, -5.756, 12.54], [-8.998, -10.381, 12.55], [-6.477, -5.757, 12.548], [-1.264, -1.124, 12.546], [-6.467, -10.383, 12.56], [-6.464, -1.124, 12.551], [-3.866, -5.761, 12.584], [-5.165, -3.401, 12.582], [-2.564, -3.404, 12.587], [-5.174, -8.103, 12.611], [-10.294, -8.102, 12.613], [-3.865, -10.382, 12.671], [-3.865, -1.118, 12.673], [-7.734, -3.432, 12.714], [-7.734, -8.076, 12.73], [-3.865, -3.444, 14.883], [-3.865, -8.066, 14.898], [-7.734, -1.1, 14.896], [-7.734, -10.404, 14.911], [-7.734, -5.754, 14.908], [-2.58, -5.755, 14.825], [-5.15, -5.755, 14.826], [-10.315, -10.402, 14.851], [-5.152, -10.402, 14.852], [-2.576, -1.104, 14.842], [-5.154, -1.103, 14.842], [-6.443, -3.436, 14.865], [-1.286, -3.436, 14.865], [-6.445, -8.075, 14.887], [-9.023, -8.074, 14.886], [-9.016, -10.397, 17.139], [-5.145, -8.079, 17.142], [-9.019, -5.76, 17.128], [-5.144, -3.438, 17.116], [-1.279, -1.114, 17.111], [-6.45, -10.397, 17.138], [-10.322, -8.079, 17.141], [-6.448, -5.759, 17.128], [-2.584, -3.438, 17.118], [-6.45, -1.113, 17.112], [-3.864, -10.395, 17.146], [-7.734, -8.078, 17.157], [-3.865, -5.76, 17.135], [-7.734, -3.436, 17.134], [-3.865, -1.115, 17.128], [-5.141, -1.112, 19.362], [-5.144, -10.4, 19.406], [-9.01, -8.082, 19.416], [-5.141, -5.766, 19.393], [-1.278, -3.442, 19.373], [-2.584, -1.112, 19.363], [-10.32, -10.399, 19.411], [-6.454, -8.083, 19.421], [-2.586, -5.765, 19.394], [-6.448, -3.442, 19.373], [-7.734, -1.114, 19.37], [-7.73, -10.396, 19.413], [-3.863, -8.077, 19.416], [-7.734, -5.768, 19.402], [-3.864, -3.441, 19.379]]}, "structure_relaxed_in_r2scan": {"lattice_angstrom": [[-7.738, 0.0, 0.0], [-3.869, -11.608, 0.0], [3.734, 0.466, 36.209]], "species": ["Si", "Si", "Si", "Si", "Si", "Si", "W", "Si", "Si", "Si", "W", "Si", "W", "W", "W", "W", "Si", "Si", "Si", "Si", "W", "W", "W", "W", "Si", "Si", "Si", "Si", "Si", "Si", "P", "P", "P", "P", "P", "P", "Al", "Al", "Al", "Al", "Al", "Al", "P", "P", "P", "P", "P", "P", "Al", "Al", "Al", "Al", "Al", "Al", "P", "P", "P", "P", "P", "P", "Al", "Al", "Al", "Al", "Al", "Al", "P", "P", "P", "P", "P", "P", "Al", "Al", "Al", "Al", "Al", "Al", "P", "P", "P", "P", "P", "P", "Al", "Al", "Al", "Al", "Al", "Al", "P", "P", "P", "P", "P", "P", "Al", "Al", "Al", "Al", "Al", "Al", "P", "P", "P", "P", "P", "P", "Al", "Al", "Al", "Al", "Al", "Al", "P", "P", "P", "P", "P", "P", "Al", "Al", "Al", "Al", "Al", "Al", "Si", "Si", "Si", "Si", "Si", "Si", "W", "Si", "Si", "Si", "Si", "W", "W", "W", "W", "W", "W", "W", "W", "W", "Si", "Si", "Si", "Si", "Si", "Si", "Si", "Si", "Si", "Si", "Si", "Si", "Si", "Si", "Si", "Si", "Si", "Si", "Si", "Si", "W", "W", "W", "W", "W", "Si", "Si", "Si", "Si", "Si", "Si", "Si", "Si", "Si", "Si", "W", "W", "W", "W", "W"], "cartesian_positions_angstrom": [[-2.453, -1.59, -14.613], [-5.015, -1.583, -14.602], [-2.454, -6.214, -14.597], [-5.014, -6.223, -14.587], [-8.877, -3.903, -14.585], [-6.333, -3.901, -14.583], [-3.737, -3.902, -14.633], [-8.876, -8.55, -14.506], [-6.318, -8.549, -14.48], [-5.004, -10.859, -14.499], [-7.606, -1.605, -14.569], [-10.194, -10.862, -14.478], [-7.606, -6.196, -14.556], [-7.611, -10.861, -14.49], [-3.741, -8.546, -14.502], [-3.735, -1.679, -12.433], [-2.424, -3.897, -12.412], [-5.057, -3.898, -12.389], [-6.236, -1.607, -12.399], [-1.246, -1.622, -12.387], [-7.6, -8.44, -12.291], [-3.735, -6.115, -12.411], [-7.608, -3.882, -12.326], [-3.732, -11.013, -12.267], [-6.252, -6.203, -12.362], [-6.308, -10.986, -12.289], [-8.968, -6.192, -12.346], [-10.177, -8.439, -12.299], [-4.99, -8.396, -12.028], [-8.868, -11.011, -12.052], [-7.668, -1.908, -10.453], [-7.668, -5.693, -10.432], [-3.982, -9.604, -10.26], [-7.833, -9.791, -10.261], [-3.818, -2.615, -10.118], [-3.816, -5.152, -10.104], [-5.888, -9.788, -8.904], [-1.883, -2.018, -8.906], [-9.756, -9.58, -8.925], [-5.754, -1.983, -8.9], [-9.616, -5.724, -8.893], [-5.761, -5.764, -8.892], [-5.822, -7.767, -7.6], [-5.822, 0.022, -7.601], [-9.676, -7.679, -7.545], [-1.944, -0.075, -7.53], [-5.849, -3.87, -7.481], [-1.82, -3.867, -7.457], [-7.732, -7.729, -6.172], [-7.702, -3.869, -6.076], [-3.892, -7.733, -6.179], [-3.847, -3.869, -6.171], [-3.898, -0.01, -6.174], [0.008, -0.014, -6.17], [-7.738, -5.804, -4.788], [-7.738, -1.935, -4.788], [-3.869, -5.804, -4.788], [-3.869, -1.935, -4.788], [-7.738, -9.673, -4.788], [-3.869, -9.673, -4.788], [-5.804, -9.673, -3.42], [-5.804, -5.804, -3.42], [-9.673, -9.673, -3.42], [-1.935, -5.804, -3.42], [-1.935, -1.935, -3.42], [-5.804, -1.935, -3.42], [-5.804, -7.738, -2.052], [-5.804, -3.869, -2.052], [-9.673, -7.738, -2.052], [-1.935, -3.869, -2.052], [-1.935, 0.0, -2.052], [-5.804, 0.0, -2.052], [-3.869, -11.608, -0.684], [-3.869, -7.738, -0.684], [-7.738, -11.608, -0.684], [-7.738, -7.738, -0.684], [-7.738, -3.869, -0.684], [-3.869, -3.869, -0.684], [-3.869, -9.673, 0.684], [-3.869, -5.804, 0.684], [-7.738, -9.673, 0.684], [-7.738, -5.804, 0.684], [-7.738, -1.935, 0.684], [-3.869, -1.935, 0.684], [-5.804, -1.935, 2.052], [-9.673, -9.673, 2.052], [-1.935, -1.935, 2.052], [-5.804, -9.673, 2.052], [-5.804, -5.804, 2.052], [-1.935, -5.804, 2.052], [-9.673, -11.608, 3.42], [-9.673, -7.738, 3.42], [-5.804, -11.608, 3.42], [-5.804, -7.738, 3.42], [-5.804, -3.869, 3.42], [-1.935, -3.869, 3.42], [-3.869, -3.869, 4.788], [-7.738, -11.608, 4.788], [-7.738, -3.869, 4.788], [-3.869, -11.608, 4.788], [-3.869, -7.738, 4.788], [-7.738, -7.738, 4.788], [-3.869, -1.932, 6.156], [-7.738, -9.667, 6.168], [-7.738, -1.94, 6.166], [-3.869, -9.674, 6.156], [-3.869, -5.804, 6.147], [-7.738, -5.804, 6.152], [-9.672, -5.805, 7.519], [-5.804, -5.806, 7.52], [-5.798, -1.942, 7.536], [-1.94, -1.942, 7.536], [-9.679, -9.66, 7.538], [-5.797, -9.661, 7.538], [-5.799, -11.606, 8.907], [-9.676, -11.605, 8.907], [-5.769, -3.884, 8.909], [-1.97, -3.884, 8.909], [-9.708, -7.722, 8.916], [-5.765, -7.723, 8.917], [-7.738, -7.821, 10.245], [-7.739, -3.761, 10.238], [-3.869, -0.279, 10.28], [-3.869, -11.3, 10.292], [-3.87, -4.255, 10.363], [-3.867, -7.375, 10.386], [-8.99, -5.763, 12.541], [-9.012, -10.381, 12.542], [-6.485, -5.764, 12.54], [-1.275, -1.134, 12.54], [-6.465, -10.382, 12.542], [-6.463, -1.135, 12.539], [-3.869, -5.767, 12.572], [-5.183, -3.397, 12.546], [-2.554, -3.398, 12.545], [-5.188, -8.119, 12.572], [-10.288, -8.121, 12.571], [-3.869, -10.392, 12.664], [-3.869, -1.118, 12.666], [-7.738, -3.435, 12.718], [-7.738, -8.085, 12.734], [-3.869, -3.456, 14.844], [-3.869, -8.064, 14.86], [-7.738, -1.104, 14.873], [-7.739, -10.412, 14.882], [-7.738, -5.76, 14.879], [-2.583, -5.762, 14.793], [-5.155, -5.76, 14.793], [-10.318, -10.404, 14.83], [-5.158, -10.402, 14.83], [-2.578, -1.112, 14.82], [-5.16, -1.11, 14.821], [-6.446, -3.44, 14.84], [-1.292, -3.438, 14.84], [-6.446, -8.083, 14.86], [-9.03, -8.081, 14.861], [-9.019, -10.398, 17.123], [-5.148, -8.082, 17.126], [-9.021, -5.764, 17.1], [-5.148, -3.439, 17.093], [-1.281, -1.109, 17.101], [-6.457, -10.398, 17.121], [-10.328, -8.083, 17.124], [-6.456, -5.764, 17.1], [-2.59, -3.439, 17.092], [-6.458, -1.109, 17.101], [-3.868, -10.388, 17.146], [-7.738, -8.09, 17.154], [-3.869, -5.764, 17.125], [-7.739, -3.435, 17.128], [-3.869, -1.117, 17.129], [-5.144, -1.11, 19.361], [-5.148, -10.398, 19.403], [-9.017, -8.085, 19.406], [-5.144, -5.765, 19.365], [-1.281, -3.44, 19.352], [-2.593, -1.107, 19.366], [-10.328, -10.396, 19.413], [-6.46, -8.083, 19.418], [-2.593, -5.768, 19.369], [-6.46, -3.438, 19.354], [-7.738, -1.093, 19.373], [-7.736, -10.4, 19.418], [-3.866, -8.084, 19.419], [-7.738, -5.778, 19.376], [-3.869, -3.439, 19.369]]}}, {"contact_face": "(110)", "contact_strains_percent": [2.9, -1.5], "area_angstrom2": 89.8, "formula": "Al54P48Si60W30", "electron_barrier_eV": 0.84, "hole_barrier_eV": 1.41, "interface_energy_J_per_m2": 2.09, "rough_electron_barriers_at_the_semiconductors_upper_and_lower_faces_from_the_field_in_its_middle_eV": [0.75, 0.94], "k_mesh": [4, 2, 1], "largest_force_eV_per_angstrom": 0.117, "relaxation_settled": true, "thickest_mixed_layer_angstrom": 0.0, "contact_atoms": 90, "contact_atoms_over_3.6_angstrom_from_the_semiconductors": 62, "structure_from_the_learned_potential": {"lattice_angstrom": [[-7.738, 0.0, 0.0], [-3.869, -11.608, 0.0], [3.866, 5.405, 37.727]], "species": ["Si", "Si", "Si", "Si", "Si", "Si", "Si", "Si", "Si", "Si", "W", "W", "W", "W", "W", "W", "W", "W", "Si", "Si", "W", "Si", "Si", "W", "Si", "Si", "Si", "Si", "Si", "Si", "Al", "Al", "Al", "Al", "Al", "Al", "P", "P", "P", "P", "P", "P", "Al", "Al", "Al", "Al", "Al", "Al", "P", "P", "P", "P", "P", "P", "Al", "Al", "Al", "Al", "Al", "Al", "P", "P", "P", "P", "P", "P", "Al", "Al", "Al", "Al", "Al", "Al", "P", "P", "P", "P", "P", "P", "Al", "Al", "Al", "Al", "Al", "Al", "P", "P", "P", "P", "P", "P", "Al", "Al", "Al", "Al", "Al", "Al", "P", "P", "P", "P", "P", "P", "Al", "Al", "Al", "Al", "Al", "Al", "P", "P", "P", "P", "P", "P", "Al", "Al", "Al", "Al", "Al", "Al", "P", "P", "P", "P", "P", "P", "Al", "Al", "Al", "Al", "Al", "Al", "Si", "Si", "Si", "Si", "Si", "Si", "W", "Si", "Si", "Si", "Si", "W", "W", "W", "W", "W", "W", "W", "Si", "Si", "W", "W", "Si", "Si", "Si", "Si", "Si", "Si", "Si", "Si", "Si", "Si", "Si", "Si", "Si", "W", "W", "W", "W", "W", "Si", "Si", "Si", "Si", "Si", "Si", "Si", "Si", "Si", "Si", "W", "W", "W", "W", "W", "Si", "Si", "Si", "Si", "Si"], "cartesian_positions_angstrom": [[-5.152, -6.581, -16.083], [-6.444, -8.888, -16.084], [-5.153, -1.951, -16.066], [-2.572, -1.908, -16.066], [-9.027, -8.923, -16.067], [-2.568, -6.547, -16.066], [-5.149, -11.221, -16.052], [-6.446, -4.249, -16.053], [-9.022, -4.267, -16.045], [-10.312, -11.203, -16.049], [-3.868, -8.878, -16.102], [-7.729, -6.59, -16.102], [-3.869, -4.238, -16.089], [-7.728, -11.23, -16.091], [-7.732, -1.93, -16.07], [-1.932, -5.399, -13.91], [-9.665, -10.083, -13.911], [-5.8, -7.737, -13.867], [-3.172, -7.759, -13.839], [-8.424, -7.718, -13.843], [-1.926, -0.708, -13.837], [-7.093, -10.028, -13.849], [-4.501, -5.445, -13.85], [-5.803, -3.159, -13.836], [-4.507, -9.999, -13.833], [-7.088, -5.475, -13.833], [-3.194, -3.084, -13.809], [-4.53, -0.783, -13.816], [-7.032, -0.827, -13.796], [-8.43, -3.04, -13.796], [-3.421, -0.063, -11.627], [-4.318, -3.8, -11.622], [-7.198, -7.668, -11.596], [-4.41, -7.809, -11.592], [-0.528, -0.163, -11.59], [-7.2, -3.707, -11.589], [-3.905, -5.809, -10.356], [-7.699, -9.665, -10.353], [-7.678, -5.72, -10.338], [-3.927, -9.756, -10.337], [-3.87, -1.93, -10.213], [-7.738, -1.935, -10.144], [-9.677, -9.69, -8.987], [-9.667, -5.788, -8.988], [-5.788, -5.779, -8.876], [-5.816, -9.696, -8.874], [-5.787, -1.877, -8.824], [-1.953, -1.99, -8.824], [-9.672, -7.738, -7.618], [-5.803, -7.738, -7.533], [-5.794, -3.848, -7.508], [-1.944, -0.02, -7.507], [-1.94, -3.93, -7.513], [-9.668, -11.546, -7.511], [-7.753, -7.739, -6.176], [-7.735, -3.875, -6.149], [-3.853, -7.737, -6.176], [-3.868, -3.876, -6.139], [-3.869, 0.007, -6.139], [-0.003, 0.006, -6.148], [-7.738, -5.804, -4.788], [-7.738, -1.935, -4.788], [-3.869, -5.804, -4.788], [-3.869, -1.935, -4.788], [-7.738, -9.673, -4.788], [-3.869, -9.673, -4.788], [-5.804, -9.673, -3.42], [-5.804, -5.804, -3.42], [-9.673, -9.673, -3.42], [-1.935, -5.804, -3.42], [-1.935, -1.935, -3.42], [-5.804, -1.935, -3.42], [-5.804, -7.738, -2.052], [-5.804, -3.869, -2.052], [-9.673, -7.738, -2.052], [-1.935, -3.869, -2.052], [-1.935, 0.0, -2.052], [-5.804, 0.0, -2.052], [-3.869, -11.608, -0.684], [-3.869, -7.738, -0.684], [-7.738, -11.608, -0.684], [-7.738, -7.738, -0.684], [-7.738, -3.869, -0.684], [-3.869, -3.869, -0.684], [-3.869, -9.673, 0.684], [-3.869, -5.804, 0.684], [-7.738, -9.673, 0.684], [-7.738, -5.804, 0.684], [-7.738, -1.935, 0.684], [-3.869, -1.935, 0.684], [-5.804, -1.935, 2.052], [-9.673, -9.673, 2.052], [-1.935, -1.935, 2.052], [-5.804, -9.673, 2.052], [-5.804, -5.804, 2.052], [-1.935, -5.804, 2.052], [-9.673, -11.608, 3.42], [-9.673, -7.738, 3.42], [-5.804, -11.608, 3.42], [-5.804, -7.738, 3.42], [-5.804, -3.869, 3.42], [-1.935, -3.869, 3.42], [-3.869, -3.869, 4.788], [-7.738, -11.608, 4.788], [-7.738, -3.869, 4.788], [-3.869, -11.608, 4.788], [-3.869, -7.738, 4.788], [-7.738, -7.738, 4.788], [-3.864, -1.932, 6.164], [-7.731, -9.662, 6.174], [-7.747, -1.946, 6.172], [-3.876, -9.676, 6.164], [-3.87, -5.804, 6.152], [-7.74, -5.804, 6.155], [-5.808, -5.803, 7.514], [-5.802, -1.942, 7.52], [-9.677, -9.666, 7.522], [-9.671, -5.804, 7.515], [-5.798, -9.662, 7.554], [-1.94, -1.943, 7.553], [-9.674, -11.61, 8.889], [-5.774, -3.876, 8.91], [-9.709, -7.733, 8.912], [-5.804, -11.607, 8.933], [-5.77, -7.707, 8.938], [-1.974, -3.898, 8.938], [-7.752, -7.852, 10.254], [-7.731, -3.751, 10.253], [-3.895, -0.383, 10.276], [-3.844, -11.221, 10.276], [-3.895, -4.318, 10.36], [-3.851, -7.263, 10.355], [-9.018, -5.825, 12.569], [-6.452, -5.782, 12.57], [-6.432, -10.414, 12.575], [-1.299, -1.192, 12.577], [-9.03, -10.46, 12.585], [-6.44, -1.144, 12.585], [-3.866, -5.802, 12.593], [-2.525, -3.431, 12.6], [-5.206, -8.177, 12.605], [-5.197, -3.458, 12.617], [-10.276, -8.146, 12.614], [-3.863, -10.45, 12.701], [-3.868, -1.156, 12.699], [-7.731, -3.482, 12.745], [-7.74, -8.124, 12.745], [-5.786, -4.652, 14.916], [-9.687, -6.957, 14.917], [-9.671, -11.607, 14.932], [-3.221, -4.653, 14.846], [-4.513, -6.954, 14.845], [-1.937, -2.322, 14.934], [-5.797, -9.286, 14.936], [-4.514, -11.6, 14.862], [-7.088, -11.614, 14.864], [-8.384, -4.643, 14.878], [-4.51, -2.314, 14.88], [-7.088, -6.966, 14.882], [-3.222, -9.293, 14.883], [-8.383, -9.29, 14.889], [-7.089, -2.318, 14.89], [-6.444, -1.148, 17.144], [-2.576, -3.473, 17.137], [-10.314, -8.112, 17.141], [-6.444, -5.793, 17.138], [-6.445, -10.435, 17.142], [-7.734, -3.488, 17.153], [-3.868, -5.807, 17.15], [-3.867, -10.45, 17.158], [-7.74, -8.125, 17.157], [-3.87, -1.161, 17.155], [-9.025, -10.46, 17.147], [-1.288, -1.175, 17.14], [-9.027, -5.82, 17.14], [-5.156, -3.5, 17.138], [-5.156, -8.139, 17.142], [-4.509, -11.596, 19.396], [-4.51, -2.315, 19.393], [-4.509, -6.956, 19.396], [-8.379, -4.636, 19.396], [-8.378, -9.276, 19.408], [-1.933, -2.328, 19.393], [-5.804, -4.652, 19.402], [-5.806, -9.29, 19.405], [-9.669, -6.97, 19.405], [-9.672, -11.61, 19.406], [-3.222, -9.303, 19.401], [-7.091, -11.625, 19.397], [-3.223, -4.665, 19.392], [-7.091, -2.338, 19.396], [-7.091, -6.983, 19.407]]}, "structure_relaxed_in_r2scan": {"lattice_angstrom": [[-7.738, 0.0, 0.0], [-3.869, -11.608, 0.0], [3.866, 5.413, 37.753]], "species": ["Si", "Si", "Si", "Si", "Si", "Si", "Si", "Si", "Si", "Si", "W", "W", "W", "W", "W", "W", "W", "W", "Si", "Si", "W", "Si", "Si", "W", "Si", "Si", "Si", "Si", "Si", "Si", "Al", "Al", "Al", "Al", "Al", "Al", "P", "P", "P", "P", "P", "P", "Al", "Al", "Al", "Al", "Al", "Al", "P", "P", "P", "P", "P", "P", "Al", "Al", "Al", "Al", "Al", "Al", "P", "P", "P", "P", "P", "P", "Al", "Al", "Al", "Al", "Al", "Al", "P", "P", "P", "P", "P", "P", "Al", "Al", "Al", "Al", "Al", "Al", "P", "P", "P", "P", "P", "P", "Al", "Al", "Al", "Al", "Al", "Al", "P", "P", "P", "P", "P", "P", "Al", "Al", "Al", "Al", "Al", "Al", "P", "P", "P", "P", "P", "P", "Al", "Al", "Al", "Al", "Al", "Al", "P", "P", "P", "P", "P", "P", "Al", "Al", "Al", "Al", "Al", "Al", "Si", "Si", "Si", "Si", "Si", "Si", "W", "Si", "Si", "Si", "Si", "W", "W", "W", "W", "W", "W", "W", "Si", "Si", "W", "W", "Si", "Si", "Si", "Si", "Si", "Si", "Si", "Si", "Si", "Si", "Si", "Si", "Si", "W", "W", "W", "W", "W", "Si", "Si", "Si", "Si", "Si", "Si", "Si", "Si", "Si", "Si", "W", "W", "W", "W", "W", "Si", "Si", "Si", "Si", "Si"], "cartesian_positions_angstrom": [[-5.155, -6.576, -16.073], [-6.443, -8.897, -16.074], [-5.157, -1.946, -16.061], [-2.573, -1.92, -16.059], [-9.023, -8.916, -16.068], [-2.575, -6.557, -16.067], [-5.152, -11.219, -16.031], [-6.447, -4.254, -16.032], [-9.012, -4.261, -16.041], [-10.325, -11.212, -16.043], [-3.867, -8.882, -16.1], [-7.731, -6.592, -16.1], [-3.862, -4.244, -16.088], [-7.737, -11.228, -16.088], [-7.734, -1.932, -16.059], [-1.932, -5.402, -13.919], [-9.666, -10.072, -13.92], [-5.799, -7.737, -13.891], [-3.17, -7.771, -13.828], [-8.428, -7.702, -13.828], [-1.932, -0.706, -13.855], [-7.107, -10.028, -13.841], [-4.49, -5.446, -13.841], [-5.798, -3.159, -13.855], [-4.504, -10.011, -13.812], [-7.094, -5.464, -13.812], [-3.192, -3.094, -13.814], [-4.537, -0.774, -13.817], [-7.02, -0.83, -13.742], [-8.447, -3.036, -13.743], [-3.421, -0.046, -11.654], [-4.309, -3.824, -11.652], [-7.208, -7.642, -11.615], [-4.393, -7.836, -11.615], [-0.523, -0.167, -11.606], [-7.209, -3.706, -11.607], [-3.907, -5.826, -10.356], [-7.698, -9.653, -10.358], [-7.673, -5.711, -10.321], [-3.93, -9.768, -10.321], [-3.868, -1.934, -10.24], [-7.738, -1.936, -10.139], [-9.672, -9.687, -8.996], [-9.67, -5.791, -8.996], [-5.784, -5.783, -8.876], [-5.82, -9.695, -8.877], [-5.777, -1.882, -8.844], [-1.959, -1.988, -8.844], [-9.672, -7.739, -7.614], [-5.803, -7.739, -7.529], [-5.788, -3.851, -7.51], [-1.949, -0.02, -7.51], [-1.941, -3.927, -7.518], [-9.665, -11.551, -7.518], [-7.753, -7.739, -6.181], [-7.734, -3.874, -6.16], [-3.853, -7.738, -6.181], [-3.866, -3.876, -6.146], [-3.871, 0.006, -6.146], [-0.003, 0.005, -6.16], [-7.738, -5.804, -4.788], [-7.738, -1.935, -4.788], [-3.869, -5.804, -4.788], [-3.869, -1.935, -4.788], [-7.738, -9.673, -4.788], [-3.869, -9.673, -4.788], [-5.804, -9.673, -3.42], [-5.804, -5.804, -3.42], [-9.673, -9.673, -3.42], [-1.935, -5.804, -3.42], [-1.935, -1.935, -3.42], [-5.804, -1.935, -3.42], [-5.804, -7.738, -2.052], [-5.804, -3.869, -2.052], [-9.673, -7.738, -2.052], [-1.935, -3.869, -2.052], [-1.935, 0.0, -2.052], [-5.804, 0.0, -2.052], [-3.869, -11.608, -0.684], [-3.869, -7.738, -0.684], [-7.738, -11.608, -0.684], [-7.738, -7.738, -0.684], [-7.738, -3.869, -0.684], [-3.869, -3.869, -0.684], [-3.869, -9.673, 0.684], [-3.869, -5.804, 0.684], [-7.738, -9.673, 0.684], [-7.738, -5.804, 0.684], [-7.738, -1.935, 0.684], [-3.869, -1.935, 0.684], [-5.804, -1.935, 2.052], [-9.673, -9.673, 2.052], [-1.935, -1.935, 2.052], [-5.804, -9.673, 2.052], [-5.804, -5.804, 2.052], [-1.935, -5.804, 2.052], [-9.673, -11.608, 3.42], [-9.673, -7.738, 3.42], [-5.804, -11.608, 3.42], [-5.804, -7.738, 3.42], [-5.804, -3.869, 3.42], [-1.935, -3.869, 3.42], [-3.869, -3.869, 4.788], [-7.738, -11.608, 4.788], [-7.738, -3.869, 4.788], [-3.869, -11.608, 4.788], [-3.869, -7.738, 4.788], [-7.738, -7.738, 4.788], [-3.864, -1.931, 6.159], [-7.732, -9.665, 6.165], [-7.746, -1.942, 6.165], [-3.876, -9.676, 6.159], [-3.87, -5.804, 6.154], [-7.739, -5.804, 6.155], [-5.808, -5.808, 7.522], [-5.803, -1.942, 7.518], [-9.675, -9.666, 7.518], [-9.67, -5.8, 7.522], [-5.801, -9.669, 7.547], [-1.938, -1.939, 7.547], [-9.675, -11.608, 8.889], [-5.779, -3.876, 8.905], [-9.7, -7.732, 8.905], [-5.806, -11.608, 8.936], [-5.771, -7.724, 8.93], [-1.97, -3.884, 8.93], [-7.749, -7.881, 10.265], [-7.73, -3.73, 10.265], [-3.9, -0.429, 10.269], [-3.843, -11.179, 10.269], [-3.893, -4.299, 10.355], [-3.846, -7.306, 10.353], [-9.022, -5.835, 12.571], [-6.454, -5.779, 12.57], [-6.433, -10.41, 12.578], [-1.304, -1.202, 12.578], [-9.045, -10.465, 12.581], [-6.43, -1.146, 12.582], [-3.868, -5.807, 12.57], [-2.516, -3.421, 12.59], [-5.221, -8.192, 12.589], [-5.224, -3.464, 12.605], [-10.253, -8.149, 12.604], [-3.867, -10.445, 12.694], [-3.87, -1.168, 12.693], [-7.737, -3.48, 12.757], [-7.739, -8.133, 12.758], [-5.785, -4.658, 14.907], [-9.691, -6.957, 14.91], [-9.672, -11.61, 14.92], [-3.224, -4.659, 14.838], [-4.515, -6.956, 14.836], [-1.941, -2.324, 14.926], [-5.796, -9.288, 14.927], [-4.517, -11.602, 14.858], [-7.088, -11.618, 14.858], [-8.39, -4.649, 14.881], [-4.516, -2.319, 14.876], [-7.087, -6.964, 14.883], [-3.221, -9.293, 14.878], [-8.39, -9.294, 14.893], [-7.084, -2.319, 14.891], [-6.445, -1.15, 17.15], [-2.579, -3.477, 17.139], [-10.317, -8.114, 17.148], [-6.446, -5.797, 17.151], [-6.445, -10.438, 17.149], [-7.733, -3.491, 17.165], [-3.871, -5.806, 17.166], [-3.865, -10.451, 17.171], [-7.741, -8.125, 17.17], [-3.871, -1.159, 17.169], [-9.028, -10.46, 17.152], [-1.29, -1.174, 17.147], [-9.031, -5.819, 17.151], [-5.158, -3.499, 17.142], [-5.16, -8.136, 17.143], [-4.513, -11.595, 19.413], [-4.51, -2.314, 19.408], [-4.512, -6.956, 19.413], [-8.382, -4.641, 19.414], [-8.379, -9.277, 19.422], [-1.933, -2.326, 19.411], [-5.805, -4.647, 19.424], [-5.804, -9.286, 19.422], [-9.671, -6.968, 19.424], [-9.67, -11.608, 19.426], [-3.225, -9.298, 19.416], [-7.091, -11.617, 19.413], [-3.224, -4.661, 19.408], [-7.095, -2.335, 19.41], [-7.096, -6.978, 19.423]]}}], "notes_on_the_results": {"notes": ["the search could add or remove atoms at the chemical potentials given, as if from a reservoir, and the interface energy includes what that gained; had the two crystals been their only source, with pure elements left over, the same cells would give 2.24 J/m², or less if those elements reacted in turn"]}, "run_times": ["structure search with the learned potential PET-MAD, 4 runs (154 to 192 atoms): 644 to 1,113 s each on 16 vCPUs (AMD EPYC).", "r²SCAN relaxation in our DFT code, 2 runs (186 to 192 atoms): 179 to 293 s each on 16 vCPUs (AMD EPYC, Intel Xeon).", "r²SCAN single point in our DFT code (186 atoms): 506 s on 16 vCPUs (AMD EPYC).", "r²SCAN single point in our DFT code (192 atoms): 131 s on 16 vCPUs (AMD EPYC)."]}